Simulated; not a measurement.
{"material": "amorphous SiO₂/largely crystalline HfO₂ with an oxide layer of 75% La and 25% Lu", "family": "dipole layers between amorphous silica and largely crystalline hafnia", "design": {"dopant": "Lu", "codopant": "La", "share": 75}, "added_cations_1e14_per_cm2": {"La": 5.44, "Lu": 1.81}, "method": "Learned potentials made this structure. NEP89 quenched the two films, and PET-MAD relaxed them, and then, with every mass set to 25 u, melted the middle of the stack at 5000 K, held it at 3200 K for 4.5 ps, cooled it to 1400 K in 9 ps and then to 100 K, and relaxed it. r²SCAN at 500 eV (PAW, Γ point, dipole correction) then relaxed it for up to 12 steps, towards 0.12 eV/Å. Atoms tagged 0 stayed where the potentials put them, and those tagged 2 moved as one body. The undoped stacks' and crystalline oxides' values were calculated beforehand in the DFT code, with the same PAW files. A threshold shift is the vacuum step of a blank, which is the same stack with a layer of HfO₂, less this stack's.", "check_against_measurements": "This method missed its check: for six elements, differences between mean shifts were 0.32 V off, where 0.25 was allowed and predicting no change gives 0.44. That supports a large change's direction, and not its size. The other quantities are unchecked. No measured shift was compared for Lu.", "limits": "There is no silicon channel, gate metal or fixed charge, and the layer was put at the interface by hand. The potentials have no explicit long-range electrostatics. PET-MAD's energies favour large dipoles more than r²SCAN's do, so it probably exaggerates differences between layers. The slab's free faces can set its gap. The melt's height is fixed by an assumed volume for each oxide, which the added thickness mostly repeats.", "note": "This is one small glass. Its step scatters from glass to glass by 0.6 to 1.2 V, depending on the layer, so only the mean of many is a prediction. A state's shares are as the DFT code divides it among the atoms, and another division would give other shares.", "zero_of_the_shifts": "The blank only adds HfO₂ to HfO₂, which should shift nothing, yet its vacuum step lies 0.26 ± 0.05 V from that of the stack with no layer, for an unknown cause. So the zero of these shifts is unsure by about that much, and those from the blank were mostly more negative than the measured ones.", "threshold_shift_of_all_cells_V": {"mean": -0.518, "standard_error": 0.065, "cells": 128, "mean_from_the_stack_with_no_layer": -0.254}, "r2SCAN": {"vacuum_step_hafnia_less_silica_eV": -0.605, "slab_gap_eV": 3.698, "highest_filled_state_shares": {"O": 0.9, "Si": 0.0, "Hf": 0.03, "La": 0.04, "Lu": 0.03}, "lowest_empty_state_shares": {"O": 0.58, "Si": 0.39, "Hf": 0.01, "La": 0.02, "Lu": 0.0}, "threshold_shift_V": -1.301, "largest_force_left_eV_per_angstrom": 0.116, "dopants": {"La": {"effective_coordination_number": 5.93, "oxygen_bond_angstrom": 2.459, "share_of_its_oxygens_on_Si": 0.54, "share_of_its_oxygens_on_Hf": 0.66}, "Lu": {"effective_coordination_number": 5.66, "oxygen_bond_angstrom": 2.234, "share_of_its_oxygens_on_Si": 0.58, "share_of_its_oxygens_on_Hf": 0.42}}, "Si_O_Si_bridges": 37, "oxygens_on_one_Si": 21, "O_O_bonds": 0}, "structure_from_the_learned_potentials": {"cell_angstrom": [10.5, 10.5, 30.0], "elements": "O O O O O Si O Si O O O O Si O Si O Si O Si O O O O Si O Si Si Si O Si O O O Si O Si Si O Si Si O O Si O O Si O Si O O O O O O O Si Si O O O O Si O O O O O O Si O O Si O Hf O O O O Hf Hf O O Hf O O Hf O O Hf O Hf O O O O O Hf O Hf O O O O O O O Hf O O O Hf Hf Hf O O Hf O Hf Hf O O O Hf Hf Hf O O O O O O Hf Hf Hf O O Hf O O O O O O Hf La O Lu La O La O La O O Lu La O O O La O O O O", "tags": "00010111010101100110000000010110111000000010110111001100010111111011110112222121121122112121222212112222122121122112121222111122211211121111121211111111111111111111", "positions_angstrom": [[1.98, 3.914, 8.196], [7.871, 2.614, 8.314], [5.545, 5.747, 6.818], [4.269, 6.716, 8.996], [4.013, 0.08, 6.238], [2.24, 3.076, 13.97], [5.756, 7.958, 13.447], [10.492, 6.788, 14.293], [9.98, 6.447, 5.437], [10.0, 1.97, 15.542], [4.756, 4.007, 8.586], [6.678, 1.834, 14.233], [0.583, 4.335, 8.926], [5.778, 8.235, 10.808], [5.835, 9.035, 12.195], [0.914, 9.46, 9.176], [7.845, 2.907, 6.699], [3.09, 1.699, 13.984], [2.41, 10.023, 9.69], [8.814, 4.104, 6.178], [8.344, 1.584, 5.864], [6.611, 7.559, 8.496], [1.002, 4.284, 5.783], [5.262, 9.753, 6.854], [1.362, 9.98, 6.662], [8.335, 0.04, 6.386], [10.143, 5.045, 6.277], [10.294, 1.639, 14.002], [5.351, 8.254, 6.231], [5.55, 6.52, 14.216], [0.664, 0.208, 13.793], [2.798, 0.661, 8.49], [9.756, 5.487, 14.806], [6.686, 2.448, 15.703], [3.127, 4.101, 13.088], [9.176, 7.733, 6.075], [5.084, 4.227, 7.016], [10.095, 8.07, 7.372], [2.203, 3.553, 6.608], [0.196, 9.522, 7.727], [6.27, 3.27, 6.448], [4.989, 9.603, 8.441], [4.584, 4.182, 12.382], [9.394, 0.018, 7.641], [8.734, 0.962, 10.31], [4.41, 5.256, 9.509], [2.123, 1.965, 6.303], [7.198, 5.51, 16.368], [7.362, 1.242, 16.583], [9.983, 7.522, 10.834], [6.756, 10.362, 6.726], [8.835, 9.25, 5.457], [7.228, 9.876, 12.372], [7.335, 3.948, 15.853], [10.26, 2.956, 9.099], [2.582, 0.539, 6.891], [6.294, 7.138, 6.948], [3.421, 8.8, 9.955], [7.734, 7.048, 6.267], [1.81, 5.215, 17.596], [8.152, 3.34, 10.881], [0.299, 6.308, 11.325], [9.775, 8.24, 13.907], [5.877, 5.654, 17.303], [2.625, 9.244, 14.513], [10.331, 5.324, 7.879], [5.313, 2.86, 11.968], [0.82, 5.144, 10.356], [8.768, 2.48, 9.677], [0.749, 6.247, 12.84], [3.7, 4.014, 6.2], [5.051, 8.237, 9.346], [3.917, 9.895, 18.45], [1.844, 7.257, 23.036], [5.341, 0.574, 24.563], [0.093, 0.887, 22.737], [5.34, 3.381, 24.501], [1.938, 4.462, 20.395], [8.844, 2.007, 23.031], [8.753, 6.517, 19.176], [6.944, 0.507, 18.984], [1.841, 0.574, 24.558], [3.547, 3.121, 20.42], [7.011, 7.881, 18.985], [5.345, 8.634, 24.51], [5.344, 7.258, 23.04], [5.344, 9.787, 20.674], [8.853, 2.974, 18.379], [3.594, 9.923, 24.135], [4.548, 4.514, 19.335], [0.095, 9.925, 24.133], [4.295, 6.47, 15.224], [3.593, 0.888, 22.743], [8.844, 5.822, 24.561], [5.338, 5.82, 24.563], [7.097, 8.666, 22.558], [3.713, 8.731, 20.376], [0.093, 6.14, 22.741], [2.135, 0.631, 18.634], [7.246, 5.383, 19.871], [1.842, 5.821, 24.556], [3.593, 6.141, 22.741], [1.84, 3.381, 24.496], [7.092, 6.142, 22.748], [5.104, 7.234, 20.945], [3.586, 3.411, 22.546], [0.09, 4.67, 24.126], [9.305, 9.804, 16.268], [0.093, 8.661, 22.555], [1.589, 10.008, 17.031], [0.146, 3.12, 20.179], [3.589, 4.671, 24.127], [5.342, 2.006, 23.034], [9.049, 2.214, 20.945], [8.496, 5.904, 17.239], [7.094, 9.924, 24.139], [3.632, 1.998, 18.557], [1.842, 2.006, 23.027], [0.547, 9.348, 15.385], [1.846, 8.632, 24.505], [8.842, 3.382, 24.5], [0.088, 3.412, 22.542], [2.832, 0.028, 13.06], [5.384, 0.683, 17.732], [0.126, 8.83, 20.484], [9.218, 10.042, 19.76], [7.091, 3.415, 22.548], [7.093, 0.892, 22.75], [8.845, 8.633, 24.513], [6.942, 6.482, 15.092], [1.871, 9.864, 20.141], [7.091, 4.672, 24.132], [7.221, 9.328, 20.352], [5.528, 6.268, 19.285], [8.845, 7.681, 20.904], [8.848, 0.575, 24.56], [1.605, 6.096, 19.345], [1.852, 1.988, 20.809], [5.223, 2.196, 20.94], [10.155, 5.06, 19.546], [5.466, 9.816, 16.285], [3.602, 8.664, 22.553], [3.557, 7.198, 18.814], [8.844, 7.26, 23.041], [7.45, 9.924, 14.909], [4.651, 10.094, 12.441], [7.182, 1.863, 12.094], [3.773, 4.376, 16.81], [1.011, 7.37, 15.46], [3.558, 8.377, 16.478], [5.25, 2.449, 16.521], [7.148, 3.063, 20.015], [9.023, 1.207, 13.118], [0.111, 7.541, 18.92], [9.064, 0.894, 17.915], [9.742, 9.847, 11.538], [1.867, 7.459, 20.923], [1.938, 0.08, 11.179], [4.155, 5.044, 11.015], [10.303, 4.117, 16.589], [0.763, 2.772, 13.315], [2.039, 3.636, 15.456], [0.583, 1.89, 18.53], [5.507, 5.242, 13.218]]}, "structure_after_r2SCAN": {"cell_angstrom": [10.5, 10.5, 30.0], "elements": "O O O O O Si O Si O O O O Si O Si O Si O Si O O O O Si O Si Si Si O Si O O O Si O Si Si O Si Si O O Si O O Si O Si O O O O O O O Si Si O O O O Si O O O O O O Si O O Si O Hf O O O O Hf Hf O O Hf O O Hf O O Hf O Hf O O O O O Hf O Hf O O O O O O O Hf O O O Hf Hf Hf O O Hf O Hf Hf O O O Hf Hf Hf O O O O O O Hf Hf Hf O O Hf O O O O O O Hf La O Lu La O La O La O O Lu La O O O La O O O O", "tags": "00010111010101100110000000010110111000000010110111001100010111111011110112222121121122112121222212112222122121122112121222111122211211121111121211111111111111111111", "positions_angstrom": [[1.98, 3.914, 8.196], [7.871, 2.614, 8.314], [5.545, 5.747, 6.818], [4.304, 6.694, 9.04], [4.013, 0.08, 6.238], [2.576, 2.993, 13.99], [5.999, 8.067, 13.428], [10.823, 6.817, 14.184], [9.98, 6.447, 5.437], [10.251, 1.947, 15.412], [4.756, 4.007, 8.586], [6.979, 1.742, 14.15], [0.583, 4.335, 8.926], [5.842, 8.214, 10.789], [6.052, 9.072, 12.122], [0.914, 9.46, 9.176], [7.845, 2.907, 6.699], [3.442, 1.646, 13.818], [2.44, 10.006, 9.66], [8.814, 4.104, 6.178], [8.344, 1.584, 5.864], [6.611, 7.559, 8.496], [1.002, 4.284, 5.783], [5.262, 9.753, 6.854], [1.362, 9.98, 6.662], [8.335, 0.04, 6.386], [10.143, 5.045, 6.277], [10.586, 1.656, 13.876], [5.351, 8.254, 6.231], [5.889, 6.564, 14.076], [0.943, 0.22, 13.714], [2.798, 0.661, 8.49], [10.148, 5.461, 14.629], [7.087, 2.411, 15.589], [3.512, 4.17, 13.366], [9.176, 7.733, 6.075], [5.084, 4.227, 7.016], [10.095, 8.07, 7.372], [2.203, 3.553, 6.608], [0.196, 9.522, 7.727], [6.27, 3.27, 6.448], [4.989, 9.603, 8.441], [4.801, 4.242, 12.372], [9.394, 0.018, 7.641], [8.768, 0.946, 10.24], [4.407, 5.23, 9.539], [2.123, 1.965, 6.303], [7.635, 5.477, 16.117], [7.751, 1.208, 16.47], [10.045, 7.529, 10.808], [6.756, 10.362, 6.726], [8.835, 9.25, 5.457], [7.478, 9.852, 12.274], [7.761, 3.908, 15.618], [10.26, 2.956, 9.099], [2.582, 0.539, 6.891], [6.294, 7.138, 6.948], [3.433, 8.772, 9.939], [7.734, 7.048, 6.267], [2.272, 5.276, 17.336], [8.212, 3.341, 10.862], [0.454, 6.373, 11.266], [10.056, 8.26, 13.837], [6.332, 5.604, 17.07], [2.936, 9.239, 14.376], [10.331, 5.324, 7.879], [5.506, 2.915, 11.948], [0.883, 5.158, 10.317], [8.787, 2.472, 9.657], [1.099, 6.398, 12.704], [3.7, 4.014, 6.2], [5.082, 8.223, 9.345], [4.329, 9.866, 18.316], [2.334, 7.121, 22.805], [5.831, 0.438, 24.333], [0.583, 0.752, 22.506], [5.83, 3.245, 24.271], [2.411, 4.359, 20.138], [9.334, 1.871, 22.8], [9.221, 6.466, 18.927], [7.402, 0.439, 18.836], [2.331, 0.439, 24.328], [4.043, 3.052, 20.191], [7.503, 7.824, 18.748], [5.835, 8.498, 24.279], [5.834, 7.122, 22.809], [5.817, 9.671, 20.472], [9.239, 2.968, 18.158], [4.084, 9.787, 23.904], [5.074, 4.432, 19.138], [0.585, 9.789, 23.902], [4.674, 6.459, 15.118], [4.083, 0.753, 22.513], [9.334, 5.686, 24.33], [5.828, 5.685, 24.332], [7.587, 8.53, 22.328], [4.181, 8.635, 20.165], [0.583, 6.005, 22.51], [2.562, 0.606, 18.532], [7.738, 5.339, 19.638], [2.332, 5.685, 24.326], [4.083, 6.006, 22.51], [2.33, 3.246, 24.265], [7.582, 6.006, 22.517], [5.595, 7.127, 20.724], [4.077, 3.275, 22.315], [0.58, 4.534, 23.895], [9.669, 9.764, 16.209], [0.583, 8.526, 22.324], [1.975, 9.986, 16.921], [0.622, 3.059, 19.991], [4.079, 4.535, 23.896], [5.832, 1.871, 22.804], [9.532, 2.111, 20.711], [8.925, 5.906, 16.985], [7.584, 9.788, 23.908], [4.073, 1.939, 18.379], [2.332, 1.87, 22.797], [0.899, 9.356, 15.303], [2.336, 8.496, 24.274], [9.332, 3.247, 24.269], [0.578, 3.276, 22.312], [3.072, 0.001, 12.922], [5.807, 0.66, 17.627], [0.594, 8.736, 20.272], [9.692, 9.955, 19.583], [7.581, 3.28, 22.318], [7.583, 0.756, 22.519], [9.335, 8.498, 24.282], [7.336, 6.459, 14.849], [2.326, 9.766, 19.986], [7.581, 4.536, 23.901], [7.693, 9.234, 20.159], [6.015, 6.204, 19.045], [9.331, 7.565, 20.684], [9.338, 0.439, 24.33], [2.05, 6.02, 19.124], [2.337, 1.879, 20.561], [5.692, 2.082, 20.708], [10.641, 4.986, 19.275], [5.858, 9.792, 16.174], [4.092, 8.529, 22.323], [4.056, 7.146, 18.584], [9.334, 7.125, 22.81], [7.812, 9.837, 14.848], [4.912, 10.19, 12.274], [7.325, 1.797, 12.04], [4.192, 4.385, 16.578], [1.347, 7.386, 15.343], [3.92, 8.384, 16.35], [5.674, 2.452, 16.424], [7.606, 3.031, 19.829], [9.334, 1.28, 12.939], [0.585, 7.478, 18.69], [9.48, 0.857, 17.779], [9.929, 9.869, 11.47], [2.352, 7.34, 20.698], [2.009, 0.091, 11.13], [4.106, 4.96, 11.029], [10.692, 4.061, 16.462], [1.118, 2.792, 13.265], [2.372, 3.325, 15.539], [0.997, 1.86, 18.334], [5.798, 5.389, 12.967]]}, "run_times": ["melt and quench of 2 cells with the learned potential PET-MAD, 64 runs (164 atoms): 2,238 to 6,788 s each on 4 vCPUs (AMD EPYC, Intel Xeon).", "r²SCAN relaxation, 128 runs (164 atoms): 142 to 1,430 s each on 16 vCPUs (AMD EPYC, Intel Xeon).", "HSE06 single point, 4 runs (164 atoms): 454 to 847 s each on 16 vCPUs (AMD EPYC, Intel Xeon)."]}